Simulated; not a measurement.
{"formula": "CrPd5S", "space_group": "P4/mmm", "property": "Bader charges", "method": {"name": "r²SCAN, with Bader's analysis of the density", "program": "our DFT code", "known_error": "In our tests on over 100 crystals, our DFT code's and VASP's mean charges of an element differed by 0.01 e in the median, and by about 0.3 e at most, in perchlorates, where our DFT code's match a calculation with all the electrons."}, "notes": ["Sites are numbered by element in the order of the structure's list, and are given only where an element's atoms differ by 0.05 e or more.", "A Bader charge is not an oxidation state: in a salt it's usually smaller, and in an alloy it also counts how the atoms share the space.", "Our own script averages the atoms' charges, and gives any maximum of the density on a bond between two like atoms of a non-metal or metalloid to those atoms.", "Electrons between the atoms, as in an electride, count as an atom's unless the density has a maximum there.", "The remaining notes are on the crystal's structure and ground state.", "r²SCAN can give a metal moments that are too large, or that the real one lacks, and can choose the wrong order."], "values": {"mean_charges_e": {"Cr": 1.0, "Pd": -0.13, "S": -0.37}, "charges_of_unlike_sites_e": {"Pd1": -0.36, "Pd2": -0.07}, "mean_basin_volumes_Å3": {"Cr": 11.0, "Pd": 16.3, "S": 13.8}}, "structure": {"cell": {"a": 3.93, "c": 6.879}, "sites": [["Cr", "1a", 0, 0, 0], ["Pd", "1c", 0.5, 0.5, 0], ["Pd", "4i", 0, 0.5, 0.2865], ["S", "1d", 0.5, 0.5, 0.5]], "relaxed_in": "r²SCAN", "starting_structure": "a calculated one from the Alexandria database"}, "ground_state": {"method": "r²SCAN", "program": "our DFT code", "energy_above_hull_meV_per_atom": 86, "magnetic_order": "antiferromagnetic"}, "run_times": {"this_property": ["Our DFT code, r²SCAN single point with Bader charges (14 atoms, 512 k-points, spin-polarised): 41 s on 16 vCPUs (AMD EPYC)."]}}